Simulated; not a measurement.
{"formula": "TiCo6As4", "space_group": "P-6m2", "property": "magnetic ground state among collinear orders", "method": {"name": "r²SCAN", "program": "dft", "known_error": "On metals of V to Ni other than oxides and halides in our tests, it told rightly whether a magnet has a net moment or is an antiferromagnet in 82 of 96, made strong magnets' net moments 14% too large on average, and gave moments to 13 of 22 that have no magnetic order. Its competing phases and elements may have used any of our builds. Put on one zero, their energies agreed within 0.13 meV per atom in nine of ten, but about one magnetic run in fifty ended in another state."}, "notes": ["The moments are spins alone, and a site's is that within a sphere whose radius is about 0.4 of its atom's shortest bond.", "A label such as Co1 counts that element's sites, in the structure's order.", "The polarisation is averaged over about 0.1 eV.", "Moments that are too large can reverse the polarisation's sign, as they do in iron.", "r²SCAN puts the magnetic metals Cr, Fe and Co too low in energy beside many of their compounds, so one that has been made can seem unstable, most of all where that element is among its competing phases.", "In our tests r²SCAN made most magnetic metals' net moments too large, a few by over half. A weak moment can be several times too large, and even a large one may not be real."], "caution": "Some of these results are doubtful; see the notes after them.", "values": {"magnetic_order": "ferromagnetic", "kind_of_order_is_decided_in_this_method": true, "net_moment_μB_per_formula_unit": 4.86, "magnetisation_T": 0.41, "site_moments_μB": {"Ti": 0.82, "Co1": 0.71, "Co2": 0.78, "As2": -0.04}, "spin_polarisation_at_fermi_level_percent": 2, "list_of_orders": [{"order": "parallel spins", "energy_meV_per_magnetic_atom": 0}, {"order": "spins opposed in 2/3 of the Co1–Co1 pairs at 2.66 Å and none of the Co1–Co2 pairs at 2.72 Å", "energy_meV_per_magnetic_atom": 12.8}, {"order": "spins opposed in none of the Co1–Co1 pairs at 2.66 Å and half of the Co1–Co2 pairs at 2.72 Å (0.3 μB on Ti)", "energy_meV_per_magnetic_atom": 21}]}, "structure": {"cell": {"a": 6.755, "c": 3.508}, "sites": [["Ti", "1a", 0, 0, 0], ["Co", "3j", 0.5353, 0.4647, 0], ["Co", "3k", 0.2, 0.8, 0.5], ["As", "1c", "1/3", "2/3", 0], ["As", "3k", 0.8172, 0.1828, 0.5]], "relaxed_in": "r²SCAN", "starting_structure": "a calculated one from the Alexandria database"}, "ground_state": {"method": "r²SCAN", "program": "dft", "energy_above_hull_meV_per_atom": 124}, "notes_on_the_results": {"notes": ["By their coarse meshes of k-points, the list's energies can be several meV off.", "This is the lowest state found from 11 collinear starts. The list's distances and energies, per Ti or Co atom, are from rougher runs with fewer k-points, on the structure relaxed from parallel spins. With the two compared states relaxed and with the full k-points, the best other state lies 9.0 meV per Ti or Co atom higher. The list leaves out further states, from +40 up."]}}